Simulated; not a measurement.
{"formula": "Ti2Ni3Si", "space_group": "P6_3/mmc", "property": "a calculation that gave no result", "of": {"calculation": "magnetocrystalline anisotropy", "settings": {"functional": "r2SCAN", "self-consistent": false}}, "method": {"name": "magnetocrystalline anisotropy, for the crystal as relaxed in r²SCAN", "program": "dft"}, "notes": ["The remaining notes are on the crystal's structure and ground state.", "r²SCAN can give a metal moments that are too large, or that the real one lacks, and can choose the wrong order."], "structure": {"cell": {"a": 4.794, "c": 7.462}, "sites": [["Ti", "4f", "1/3", "2/3", 0.0622], ["Ni", "6h", 0.8305, 0.661, 0.25], ["Si", "2a", 0, 0, 0]], "relaxed_in": "r²SCAN", "starting_structure": "a calculated one from the Materials Project"}, "ground_state": {"method": "r²SCAN", "program": "dft", "energy_above_hull_meV_per_atom": 19, "magnetic_order": "ferromagnetic"}, "notes_on_the_results": {"notes": ["The anisotropy is not settled, since the spins' response to spin–orbit coupling could not be solved."]}, "run_times": {"this_calculation": ["r²SCAN single point with force-theorem magnetic anisotropy, stopped by an error (12 atoms, 320 k-points, spin-polarised): 25 s on 16 vCPUs (AMD EPYC)."]}}